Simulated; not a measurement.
{"film": "amorphous In–Ga oxide (In:Ga = 1:5)", "defect": "an oxygen vacancy", "method": "Plane-wave PAW DFT in VASP 6.6.1, with the potentials In_d, Ga_d_GW, Zn, O and H, at 450 eV, in a periodic amorphous cell of about 72 metal atoms, made self-consistent at the one k-point (¼, ¼, ¼). Each run begins with a rough one in PBEsol, which in a charged cell gives a BRMIX warning, as it starts from neutral atoms. Every run is a single point at a structure that r²SCAN relaxed in our DFT code, in a cell that a learned potential had quenched. A defect's structure is a minimum from a search about one site. It needn't be the lowest there, nor its charge the stable one. The cell has one defect for about 100 O, and a uniform background cancels any charge. Its O are matched to the perfect film's by the least movement, which also names any vacant site, and a distance from the defect is from the nearest of that site and its H. The O K edge is the absorption of X-rays by one O's 1s electron, in the dipole approximation, as the mean of three polarisations. The cell is made self-consistent, without spin, with a whole 1s electron or half of one taken from that O and from the cell, in the meta-GGA r²SCAN or LAK. With that density held, the empty levels are found at four special k-points. A line's energy is its level, plus the cost in total energy of the whole hole in the same functional, plus one constant for each method, which puts crystalline ZnO's highest peak at 537.6 eV, the median of seven published spectra, which span 1.1 eV. Lines are Gaussians, 1 eV wide at half height, and there are no vibrations or excitations of a second electron. Everything is for 528 to 548 eV. The edge is where the cross-section first reaches 0.25 Mb, the mean energy is weighted by it, and a peak is a maximum that stands out by 3% of the highest. An initial-state shift is the depth of r²SCAN's 1s level with no hole, less the mean in the perfect cell. For that, the levels of the half of the atoms that lie furthest from the defect are aligned with the perfect cell's. The O is the hydroxyl's, or at a vacancy the one within 4 Å whose level the vacancy changes most, up or down. It's compared with the O at the same site of the perfect film. A film's spectrum would be the mean over all its O. The initial-state shifts aren't corrected for the charged defect's periodic images or background. In, Ga and Zn count as bonded to O within 2.65, 2.35 and 2.5 Å, and to H within 2.45, 2.2 and 2.25, and H to O within 1.3.", "film's_making": "The film is modelled by 8 cubic, periodic and stoichiometric cells of 180 atoms, with no surface and no hydrogen of their own. A learned potential cooled each from a melt, at 10 K/ps from 1,900 to 700 K, at no pressure. r²SCAN relaxed the cells to zero pressure, though a cube keeps a shear stress of about 1 GPa, and aged them: it put a vacancy (neutral, and +2) or a proton at each O, or a hydride beside each metal atom, relaxed, undid that and relaxed again, and kept any form that was over 0.04 eV lower with no O–O or metal–metal bond. A wider search can still find lower ones. A sputtered or ALD film isn't made so, and its structure may differ.", "known_errors": "At three sites in r²SCAN with a whole hole, a 3×3×3 mesh in place of the four k-points changed the cross-section by 1% on average, and moved the edge and peaks by at most 0.1 eV, though a faint peak can come or go. No larger cell was tried, and no second code has repeated a spectrum.", "lab_check": "Six measured peaks of crystalline β-Ga₂O₃, In₂O₃ and Mg(OH)₂ were compared with our nearest ones. On the scale that we had fixed beforehand, from the highest peaks of ZnO and MgO, r²SCAN's with a whole hole were 1.0 eV off on average, or 30% of the peaks' spacing, which misses our bar of 15%. That matched different peaks of MgO, so after seeing the spectra we set the scale here on ZnO alone. On it the miss is 0.5 eV (15%) with a whole hole in either functional, which is no fresh test. Half a hole does as well on the oxides, but gives no separate first peak in the hydroxide. The heights weren't checked, and we found no measured spectrum of a film like these or of a defect.", "series": "O K edges: oxygen vacancies in amorphous In–Ga oxide (In:Ga = 1:5)", "cell": {"name": "cell 3, site 161", "atoms_with_no_defect": "In12 Ga60 O108", "side_Å": 13.06, "film's_density_g/cm³": 5.5}, "charge": "+2", "metals_about_the_vacant_site_in_the_perfect_film": "Ga3", "atoms_within_4_Å_of_the_defect_or_described_below,_by_their_numbers_in_this_cell,_xyz_in_Å": "the vacant site: 0.00 0.00 0.00; O 132: 0.32 -1.35 -0.33; Ga 46: 1.82 -0.42 -0.07; Ga 70: -0.55 -0.94 -1.87; O 81: -0.01 1.48 -1.90; O 83: 2.05 1.40 -0.22; O 80: 0.59 0.90 2.31; Ga 18: -1.11 1.67 1.90; Ga 56: 0.86 2.73 -0.83; O 157: -2.19 -0.07 -2.14; O 106: -0.42 2.94 0.74; O 112: -1.87 -1.90 1.84; O 122: -2.88 0.87 1.34; O 148: 2.97 -0.49 1.45; Ga 64: -1.73 1.80 -2.23; O 109: 0.75 -0.96 -3.24; O 168: 2.96 -1.36 -1.29; In 11: 2.64 1.65 1.78; O 91: -1.09 -2.72 -2.17; Ga 31: -0.42 -2.66 2.69; O 129: 1.39 -2.73 2.40; Ga 60: -2.81 -0.53 2.65; O 78: -1.62 0.62 3.52; O 89: -2.74 2.70 -0.96", "about_this_form": ["A wider search in r²SCAN has since found a lower form at this site and charge.", "The perfect film here is a lower form of the cell, to which the search for this defect led.", "The film doesn't go back once this defect is undone, so its changes include a lasting rearrangement."], "O": "atom 81", "is": "the most changed O within 4 Å", "neighbours_(and_how_many_O_each_metal_has)": "Ga at 1.78 Å (4 O), Ga at 1.86 Å (5 O)", "from_the_defect_Å": 2.41, "in_the_perfect_film": "Ga at 1.87 Å (4 O), Ga at 1.88 Å (4 O), Ga at 1.90 Å (4 O)", "moved_from_there_Å": 0.71, "initial-state_shift_in_r²SCAN_eV": -1.02, "of_which_the_change_from_the_perfect_film_eV": -1.52, "absorption_in_the_perfect_film": {"cross-section_in_Mb_at_every_0.5_eV_from_528_eV": {"r²SCAN, whole hole": "0.00 0.00 0.00 0.00 0.00 0.00 0.00 0.00 0.03 0.09 0.22 0.52 0.93 1.13 1.13 1.07 1.13 1.10 0.91 0.86 1.02 1.06 0.82 0.61 0.51 0.46 0.48 0.48 0.45 0.38 0.31 0.28 0.28 0.27 0.24 0.24 0.29 0.34 0.38 0.39 0.37", "r²SCAN, half a hole": "0.00 0.00 0.00 0.00 0.00 0.00 0.00 0.01 0.05 0.10 0.21 0.37 0.54 0.72 0.88 1.03 1.24 1.26 1.08 1.07 1.34 1.43 1.15 0.87 0.72 0.68 0.69 0.69 0.62 0.49 0.41 0.39 0.35 0.30 0.28 0.31 0.35 0.39 0.42 0.42 0.42", "LAK, whole hole": "0.00 0.00 0.00 0.00 0.00 0.00 0.00 0.01 0.03 0.10 0.23 0.55 0.95 1.12 1.09 1.03 1.09 1.09 0.91 0.84 0.97 0.97 0.77 0.59 0.49 0.45 0.46 0.47 0.43 0.38 0.32 0.28 0.29 0.27 0.24 0.23 0.27 0.33 0.38 0.39 0.36"}, "peaks_in_eV_(and_Mb)": {"r²SCAN, whole hole": "534.7 (1.15), 536.2 (1.14), 538.3 (1.08)", "r²SCAN, half a hole": "536.2 (1.29), 538.3 (1.45)", "LAK, whole hole": "534.6 (1.13), 536.3 (1.12), 538.2 (1.01)"}, "edge_eV": {"r²SCAN, whole hole": 533.07, "r²SCAN, half a hole": 533.15, "LAK, whole hole": 533.05}, "mean_energy_eV": {"r²SCAN, whole hole": 538.66, "r²SCAN, half a hole": 539.17, "LAK, whole hole": 538.65}}, "absorption_with_the_defect": {"cross-section_in_Mb_at_every_0.5_eV_from_528_eV": {"r²SCAN, whole hole": "0.00 0.00 0.00 0.00 0.00 0.02 0.06 0.14 0.29 0.46 0.64 0.90 1.06 1.01 0.85 0.68 0.69 0.79 0.93 1.00 0.85 0.73 0.63 0.52 0.41 0.40 0.45 0.45 0.42 0.36 0.33 0.36 0.36 0.32 0.26 0.25 0.26 0.28 0.29 0.30 0.34", "r²SCAN, half a hole": "0.00 0.00 0.00 0.00 0.01 0.03 0.07 0.14 0.23 0.33 0.48 0.71 0.97 1.07 0.92 0.78 0.79 0.90 1.11 1.15 0.99 0.94 0.96 0.82 0.63 0.59 0.61 0.59 0.49 0.40 0.41 0.46 0.44 0.36 0.31 0.31 0.32 0.32 0.32 0.35 0.37", "LAK, whole hole": "0.00 0.00 0.00 0.00 0.00 0.02 0.07 0.15 0.30 0.46 0.64 0.90 1.03 0.99 0.83 0.69 0.70 0.78 0.88 0.94 0.81 0.69 0.59 0.49 0.40 0.39 0.43 0.45 0.41 0.35 0.32 0.36 0.35 0.31 0.26 0.24 0.26 0.28 0.28 0.30 0.34"}, "peaks_in_eV_(and_Mb)": {"r²SCAN, whole hole": "534.1 (1.06), 537.4 (1.01), 541.3 (0.46), 543.7 (0.37)", "r²SCAN, half a hole": "534.4 (1.07), 537.3 (1.17), 543.6 (0.46)", "LAK, whole hole": "534.1 (1.04), 537.4 (0.94), 541.4 (0.45), 543.7 (0.36)"}, "edge_eV": {"r²SCAN, whole hole": 531.89, "r²SCAN, half a hole": 532.09, "LAK, whole hole": 531.85}, "mean_energy_eV": {"r²SCAN, whole hole": 538.23, "r²SCAN, half a hole": 538.63, "LAK, whole hole": 538.2}}, "change_from_the_perfect_film_eV": {"edge": {"r²SCAN, whole hole": -1.18, "r²SCAN, half a hole": -1.06, "LAK, whole hole": -1.2}, "mean energy": {"r²SCAN, whole hole": -0.43, "r²SCAN, half a hole": -0.54, "LAK, whole hole": -0.44}}, "run_times": ["r²SCAN ground state, with core levels and field gradients, in VASP, 2 runs (179 to 180 atoms): 781 to 807 s each on 16 vCPUs (AMD EPYC, Intel Xeon).", "r²SCAN single point with a core hole, and its absorption at that density, in VASP, 2 runs (179 to 180 atoms): 2,224 to 2,565 s each on 16 vCPUs (AMD EPYC, Intel Xeon).", "r²SCAN single point with half a core hole, and its absorption at that density, in VASP, 2 runs (179 to 180 atoms): 2,502 to 3,654 s each on 16 vCPUs (AMD EPYC).", "LAK single point with a core hole, and its absorption at that density, in VASP, 2 runs (179 to 180 atoms): 2,580 to 2,624 s each on 16 vCPUs (Intel Xeon).", "LAK ground state, with core levels and field gradients, in VASP, 2 runs (179 to 180 atoms): 559 to 894 s each on 16 vCPUs (Intel Xeon)."]}